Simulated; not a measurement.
{"fragment": "cyclo[CH2CH2CH2CHCH2CH2CHCH]", "formula": "C8H13", "face": "IrSi(011)", "about": "Part of a network of reactions for the thermal atomic layer deposition of IrSi on itself. The slab was cut from the crystal at rev-vdW-DF2's lattice (a = 5.556, b = 3.295, c = 6.265 Å), and is 7.4 Å thick, with its lowest 50% of atoms held and Si outermost. In rev-vdW-DF2 it had the lowest surface energy, by only 1 to 3%, of 38 endings of 9 low-index faces that aren't polar, each in its smallest cell, at chemical potentials midway between those of the film's equilibria with its two neighbouring solids. In rev-vdW-DF2's tests of this slab with Cl, CO and an adatom, a finer k-mesh than the energies' moved an energy of adsorption by up to 0.03 eV (1.6%), and more held layers by 0.07 eV (4.1%), where the percentages are of those energies' mean size.", "method": "Plane-wave PAW DFT. rev-vdW-DF2 made the structures and vibrations, from starts that learned potentials proposed, and r²SCAN+rVV10, optB88-vdW and RPBE are single points on those structures. optB88-vdW is close kin to rev-vdW-DF2, so their agreement shows little, and RPBE has no dispersion, so it binds large fragments too weakly. A star marks what is adsorbed. Each fragment is alone in its cell on a clean face, where a film that grows is crowded and rough. Energies are electronic, with no zero-point energy unless they say so. The slab is Ir48Si48, with its lowest 48 atoms held, in a cell of 1.57 nm² by 25 Å, with a dipole correction. Its k-mesh is 2×2 shifted for structures and 2×2 shifted for energies, which are extrapolated from a Gaussian smearing of 0.2 eV. Each energy had a search for lower electronic states. rev-vdW-DF2's also tested for a magnet, and the other methods have spin only where it found one. Free molecules and solids were relaxed in rev-vdW-DF2 too, in cells and meshes of their own, and each method has one cutoff for them and the slab. Atoms count as bonded within 1.22 times the sum of their covalent radii plus 0.1 Å, and hollows of different stacking aren't told apart. Wavenumbers are with the slab held still, so by the reduced mass the stretch of a bond to one of its atoms is too low, by up to about half where that atom is much the lighter.", "search": "The learned potential PET-MAD relaxed 112 starts, which were made by docking it at random sites. It then tried 96 changes to the lowest. Another learned potential relaxed 144 more starts. DFT relaxed 4 of the proposed structures.", "known_errors": ["Against 9 binding energies of H, O and small molecules on Ru, Rh and Ir, derived from measurements, the mean absolute error was 0.33 eV (29% of the mean size) in rev-vdW-DF2, 0.49 (43%) in r²SCAN+rVV10, 0.33 (29%) in optB88-vdW and 0.29 (25%) in RPBE. In rev-vdW-DF2, all of them were too strong. RPBE's error is mostly that of NH₃ and two alkanes, which it binds too weakly or not at all. In rev-vdW-DF2, 7 differences between them of over 0.2 eV (0.61 on average) were 25% off, and 100% had the right sign. So rev-vdW-DF2 missed our pass mark (0.2 eV and 25%, with differences under 50% off and 85% right in sign). Trends between faces are barely tested. No measured case had a halogen, a precursor or a large ligand, or was on Mo or a compound.", "A random 75 early fragments were searched again, about three times as hard and from another seed. In rev-vdW-DF2 that found a state over 0.1 eV lower (3% of a mean formation energy) in 6 of them, by at most 0.8 eV. The larger ones among them had had about 50 to 65 starts on PET-MAD, where later ones have 112."], "first_starts_that_became_something_else_on_PET-MAD": {"[CH]1[CH2][CH2][CH]2[CH2][CH2][CH2][CH]12*": 8, "cyclo[CCH2CH2CH2CH2CH2CH2CH]*": 5, "[CH]1[CH2][CH2][CH2][CH]2[CH2][CH2][CH]12*": 4, "cyclo[CCH2CH2CHCH2CH2CH2CH]* + H*": 2, "others": 2}, "formation_energy_eV": {"reaction": "8 CH4(g) → cyclo[CH2CH2CH2CHCH2CH2CHCH]* + 9.5 H2(g)", "rev-vdW-DF2": 5.55, "r²SCAN+rVV10": 6.09, "optB88-vdW": 5.57, "RPBE": 8.41, "range": "2.86 eV, 45% of their mean size (0.54 eV without RPBE)", "signs": "agree"}, "in_rev-vdW-DF2": {"bonded": "C to 1 Ir; C to 1 Si (×2)", "bonds_to_the_slab_Å": {"C1–Ir(s)": [2.23], "C3–Si(s)": [1.9], "C14–Si(s)": [1.91]}, "own_bonds_Å": {"C1–C3": 1.55, "C3–C5": 1.54, "C5–C8": 1.54, "C8–C11": 1.52, "C11–C14": 1.53, "C14–C16": 1.55, "C1–C19": 1.53, "C16–C19": 1.55}, "bader_charge_e": -1.24, "bader_charges_e": {"C1": -0.11, "C3": -0.61, "C5": 0.05, "C8": 0.03, "C11": 0.05, "C14": -0.62, "C16": 0.04, "C19": 0.04}, "work_function_eV": {"clean": 4.95, "with_it": 4.52}, "d_band_centre_of_the_bonded_atoms_when_clean_eV": -2.08, "largest_move_of_a_slab_atom_Å": 0.22, "poses_and_their_eV_above_it_on_the_structures_mesh": [["C to 1 Ir; C to 1 Si (×2)", 0.0], ["C to 1 Ir; C to 1 Si (×2)", 0.14], ["C to 1 Si (×2); C to 1 Ir", 0.19]], "structure_Å": "C1 0.00 0.00 1.49; H2 0.64 -0.90 1.39; C3 -1.37 -0.54 1.96; H4 -1.21 -1.55 2.38; C5 -2.24 0.22 2.98; H6 -1.65 0.44 3.88; H7 -3.01 -0.50 3.30; C8 -2.98 1.50 2.53; H9 -3.30 1.38 1.46; H10 -3.94 1.56 3.08; C11 -2.27 2.84 2.69; H12 -2.18 3.05 3.77; H13 -2.94 3.61 2.27; C14 -0.87 3.02 2.08; H15 -0.67 4.10 2.15; C16 0.27 2.31 2.85; H17 1.14 3.00 2.86; H18 -0.05 2.24 3.90; C19 0.80 0.94 2.39; H20 1.77 1.09 1.89; H21 1.03 0.35 3.30; Ir(s) -0.08 0.52 -0.68; Si(s) -2.05 -0.71 0.19; Si(s) -0.75 2.73 0.20"}, "run_times": ["a search for a fragment's poses with the learned potential PET-MAD (117 atoms): 583 s on 16 vCPUs (AMD EPYC).", "relaxations with a learned potential, and not DFT (117 atoms): 25 s on one shared H100.", "rev-vdW-DF2 relaxation of a slab, 5 runs (96 to 117 atoms): 55 to 274 s each on 16 vCPUs (AMD EPYC, Intel Xeon).", "rev-vdW-DF2 single point on a slab, with a search for lower electronic states, 3 runs (96 to 117 atoms): 29 to 326 s each on 16 vCPUs (AMD EPYC).", "r²SCAN+rVV10 single point on a slab, with a search for lower electronic states, 2 runs (96 to 117 atoms): 116 to 181 s each on 16 vCPUs (AMD EPYC).", "optB88-vdW single point on a slab, with a search for lower electronic states, 2 runs (96 to 117 atoms): 31 to 131 s each on 16 vCPUs (AMD EPYC, Intel Xeon).", "RPBE single point on a slab, with a search for lower electronic states, 2 runs (96 to 117 atoms): 21 to 47 s each on 16 vCPUs (AMD EPYC, Intel Xeon).", "rev-vdW-DF2 force constants of an adsorbate by finite differences in the DFT code, 4 runs (117 atoms): 567 to 1,415 s each on 16 vCPUs (AMD EPYC, Intel Xeon)."]}